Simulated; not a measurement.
{"formula": "V3InSb5", "space_group": "P6/mmm", "property": "a calculation that gave no result", "of": {"calculation": "magnetocrystalline anisotropy", "settings": {"functional": "r2SCAN", "self-consistent": false}}, "method": {"name": "magnetocrystalline anisotropy, for the crystal as relaxed in r²SCAN+rVV10", "program": "dft"}, "notes": ["The remaining notes are on the crystal's structure and ground state.", "A non-collinear magnetic order, of which none was calculated, may be lower.", "r²SCAN+rVV10 can give a metal moments that are too large, or that the real one lacks, and can choose the wrong order."], "caution": "The crystal's structure or ground state is in some doubt; see the notes after the results.", "structure": {"cell": {"a": 5.415, "c": 8.583}, "sites": [["V", "3f", 0.5, 0, 0], ["In", "1b", 0, 0, 0.5], ["Sb", "1a", 0, 0, 0], ["Sb", "4h", "1/3", "2/3", 0.2686]], "relaxed_in": "r²SCAN+rVV10", "starting_structure": "a calculated one from the Open Quantum Materials Database"}, "ground_state": {"method": "r²SCAN+rVV10", "program": "dft", "energy_above_hull_meV_per_atom": 153, "magnetic_order": "ferrimagnetic", "kind_of_order_is_decided_in_this_method": false}, "notes_on_the_results": {"notes": ["The anisotropy is not settled, since the spins' response to spin–orbit coupling comes out unstable. An unstable response may be the method's fault, or the calculated collinear order may be no minimum.", "The remaining notes are on the crystal's structure and ground state.", "The magnetic order is undecided, since most of the net moment is that of V spins, alone or in chains or layers, on which the other spins' couplings largely cancel, and no order was obtained that differs only in that these alternate.", "In its magnetic order, a distortion strains the crystal by up to 0.4% and shifts atoms by up to 0.01 Å, which is averaged out in the structure that is given."]}, "run_times": {"this_calculation": ["r²SCAN single point with force-theorem magnetic anisotropy, stopped by an error, 3 runs (9 atoms, 180 k-points, spin-polarised): 39 to 95 s each on 16 vCPUs (AMD EPYC), summing to 3.0 min."]}}